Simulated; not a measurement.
{"formula": "MgVSiO5", "space_group": "P1", "property": "effective masses", "method": {"name": "r²SCAN+U without spin–orbit coupling or phonons, as the bare bands' conductivity masses, averaged over each edge's carriers at 300 K", "program": "The DFT code and BoltzTraP2 26.3.1"}, "notes": ["A carrier's mass is the harmonic mean over directions.", "The distance to the next band is the least at one k-point, among the states within 0.1 eV of the edge.", "The moments are held in their order, which a real crystal may have lost at 300 K. Another order, even of nearly the same energy, can halve or double a heavy mass.", "Values are capped at 50 mₑ. A heavier mass is only rough, and the interpolation's noise can make it far too light.", "These masses can depend strongly on the U, and with the same U two codes differed by a quarter in one of our tests. Real carriers in such a crystal may hop as small polarons, which are left out.", "The remaining notes are on the crystal's structure and ground state.", "r²SCAN+U can choose the wrong magnetic order, or give one to a crystal that really has none.", "A U can give moments to a compound with one d electron that really has none, as it does the metal SrVO₃, and VO₂, whose ions really pair."], "caution": "Some of these results are doubtful; see the notes after them.", "structure": {"cell": {"a": 5.083, "b": 5.325, "c": 6.952, "alpha": 104.85, "beta": 101.59, "gamma": 107.94}, "sites": [["Mg", "1a", 0, 0, 0], ["Mg", "1a", 0.2895, 0.6078, 0.4971], ["V", "1a", 0.6307, 0.287, 0.2165], ["V", "1a", 0.6653, 0.2714, 0.7106], ["Si", "1a", 0.3446, 0.6012, 0.934], ["Si", "1a", 0.9569, 0.9516, 0.4463], ["O", "1a", 0.0712, 0.4888, 0.7217], ["O", "1a", 0.2538, 0.0436, 0.6333], ["O", "1a", 0.3334, 0.3871, 0.0665], ["O", "1a", 0.3471, 0.8992, 0.0738], ["O", "1a", 0.5449, 0.3568, 0.443], ["O", "1a", 0.63, 0.6429, 0.8505], ["O", "1a", 0.6799, 0.9262, 0.5355], ["O", "1a", 0.7517, 0.2213, 0.9415], ["O", "1a", 0.9424, 0.6478, 0.3051], ["O", "1a", 0.9531, 0.1491, 0.2986]], "relaxed_in": "r²SCAN+U (U = 1 eV on V)", "starting_structure": "a calculated one from the Materials Project"}, "values": {"electron_mass_mₑ": 4.9, "electron_masses_by_direction_mₑ": {"along c": 1.7, "at 13° from a": 26, "normal to the ac plane": "over 50"}, "electron_density_of_states_mass_mₑ": 9.1, "effective_density_of_conduction_states_at_300_K_per_cm3": 6.9e+20, "distance_to_the_next_conduction_band_of_its_spin_eV": 0.01, "hole_mass_mₑ": 8.7, "hole_masses_by_direction_mₑ": {"at 5° from a": 3.4, "at 20° from the normal to the ac plane": 23, "at 10° from [01−1]": "over 50"}, "hole_density_of_states_mass_mₑ": 9.9, "effective_density_of_valence_states_at_300_K_per_cm3": 7.9e+20, "distance_to_the_next_valence_band_of_its_spin_eV": 0.16}, "ground_state": {"method": "r²SCAN+U", "program": "dft", "energy_above_hull_meV_per_atom": 46, "magnetic_order": "antiferromagnetic", "kind_of_order_is_decided_in_this_method": false}, "notes_on_the_results": {"notes": ["Electrons: 1.73 mₑ along c, 25.9 at 13° from a and 1300 normal to the ac plane, with a harmonic mean of 4.85. Their density-of-states mass, with all bands and valleys, is 9.08 mₑ. At the edge's own wavevector, the next band of its spin lies 0.10 eV higher. Among the states within 0.1 eV of the edge, that vertical distance falls to about 0.01 eV.", "Holes: 3.35 mₑ at 5° from a, 22.6 at 20° from the normal to the ac plane and 2500 at 10° from [01−1], with a harmonic mean of 8.74. Their density-of-states mass, with all bands and valleys, is 9.94 mₑ. At the edge's own wavevector, the next band of its spin lies 0.27 eV lower. Among the states within 0.1 eV of the edge, that vertical distance falls to about 0.16 eV.", "The gap of these bands, 1.35 eV, is well under HSE06's, 2.94, but HSE06 can overstate the gaps of such compounds, so either may be the nearer.", "The magnetic cell is twice as large as the crystal's primitive cell. That folds the bands, so the next band can be the same one, brought from another wavevector.", "The remaining notes are on the crystal's structure and ground state.", "Learned potentials relaxed some other structures of this formula and put them higher, and DFT didn't calculate them, so one may still be lower.", "The magnetic order is undecided, since the lowest states are too close to rank with confidence.", "The gap depends on the order: in r²SCAN+U and on the same k-points, another state, with a net moment of 1.0 μB per formula unit, has a gap that is 0.08 eV narrower."], "on_the_method": {"known_error": "We have no test on magnets or on bands as narrow as its electrons' and holes', whose masses depend strongly on the functional and the U, and whose real carriers often hop as small polarons."}}, "run_times": {"this_property": ["r²SCAN+U single point with band energies, 4 runs (32 atoms, 120 k-points, spin-polarised): from 71 s (bands at 86 k-points) to 3.7 min (bands at 320 k-points) on 16 vCPUs (AMD EPYC), summing to 11 min.", "BoltzTraP2, band interpolation and Boltzmann transport (32 atoms, 10 bands, 338 irreducible k-points): 5 s on 4 vCPUs (Intel Xeon).", "Together these used 3.0 vCPU-hours."]}}